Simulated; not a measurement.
{"formula": "Ba5Ho8Zn4O21", "space_group": "I4/m", "property": "orbital make-up of the electronic states", "method": {"name": "r²SCAN, with Löwdin's projections of the states", "program": "our DFT code", "known_error": "In our tests on 61 crystals, our DFT code and VASP agreed within 0.05 eV on a centre and 1 point on a share nine times in ten, but another choice of orbitals often changes a share by 10 to 60% of itself, and typically moves a centre by 0.1 eV, or by 0.3 for an early metal's d and 0.7 for a metal's p."}, "notes": ["Our DFT code projects the states on free atoms' orbitals, made orthogonal by Löwdin's method, and our own script averages over energy, so counts and shares are approximate.", "A shell's centre is the mean energy of the middle 80% of its filled states, over all its element's atoms, and its marks are the means around their 10% and 90% points. Its count includes its share of the bonds, so a formally empty shell has one too.", "What a shell has below the lowest energy that is counted, as in the 2s bands of N, O and F, is left out, so its count can be short.", "In our tests against measurement (in arXiv:1505.05245 and arXiv:2007.11150), r²SCAN put the d states of Zn and Cd 1.6 to 3.2 eV too high.", "Energies are from the valence-band top, and states are counted down to −12 eV, or −17 for Ba 5p and Zn 3d. A shell may have gaps between its marks, so its centre is a mean and needn't be a level. Weight in a distant band can pull a mark far out, and the centre too.", "The shares of the highest filled and the lowest empty state are means over any states that are degenerate with them. Those within 0.3 eV can differ, since a flatter band nearby can outweigh that state.", "The rest of the states lies in shells that aren't named, such as most elements' outer s, or in no orbital, as between the atoms. Most metals' empty p shells aren't projected on, so their neighbours' counts and shares take in part of that weight.", "The empty d shell of Ba is projected on for the shares, and not for the counts.", "The d shells of Ba and Ho are wide enough to take in part of the neighbours' states, so their weight in the filled states can be too high.", "These states are calculated without spin–orbit coupling, which would split Ba 5p.", "The remaining notes are on the crystal's structure and ground state.", "Ho is calculated as trivalent, with its 4f electrons held in the core, so their moment and levels are left out. Its PAW file is pslibrary's, regenerated with an added f projector that was set by agreement with VASP.", "The gap in r²SCAN is usually too narrow, but the 4f levels that are left out, above all Pr's and Tb's, can really lie inside a wide gap, and make the real one narrower still."], "values": {"filled_shells": {"Ba 5p": {"electrons_per_atom": 5.9, "centre_eV": -11.1, "lower_mark_eV": -11.4, "upper_mark_eV": -10.2}, "Ho 5d": {"electrons_per_atom": 1.3, "centre_eV": -2.75, "lower_mark_eV": -4.9, "upper_mark_eV": -1.3}, "Zn 3d": {"electrons_per_atom": 9.9, "centre_eV": -4.92, "lower_mark_eV": -5.3, "upper_mark_eV": -2.5}, "O 2p": {"electrons_per_atom": 5.1, "centre_eV": -1.93, "lower_mark_eV": -4.1, "upper_mark_eV": -0.6}}, "shares_within_0.3_eV_of_the_valence_band_top_percent": {"O 2p": 83, "Zn 3d": 12, "Ho 5d": 2, "the rest": 3}, "shares_within_0.3_eV_of_the_conduction_band_bottom_percent": {"Ho 5d": 41, "Ba 5d": 39, "O 2p": 12, "Zn 3d": 1, "the rest": 8}, "shares_of_the_highest_filled_state_percent": {"O 2p": 89, "Zn 3d": 8, "the rest": 2}, "shares_of_the_lowest_empty_state_percent": {"Ho 5d": 42, "Ba 5d": 37, "O 2p": 11, "Zn 3d": 1, "the rest": 9}}, "structure": {"cell": {"a": 13.69, "c": 5.68}, "sites": [["Ba", "2a", 0, 0, 0], ["Ba", "8h", 0.1395, 0.4645, 0], ["Ho", "8h", 0.1679, 0.7526, 0], ["Ho", "8h", 0.3574, 0.5881, 0], ["Zn", "8h", 0.0405, 0.2503, 0], ["O", "2b", 0, 0, 0.5], ["O", "8h", 0.0378, 0.629, 0], ["O", "16i", 0.0479, 0.8223, 0.2497], ["O", "16i", 0.1478, 0.2579, 0.2474]], "relaxed_in": "r²SCAN", "starting_structure": "a measured one from the Crystallography Open Database"}, "ground_state": {"method": "r²SCAN", "program": "our DFT code", "energy_above_hull_meV_per_atom": 0, "magnetic_order_without_4f_moments": "none"}, "notes_on_the_results": {"notes": ["The highest energy at which Ba 5p holds most of the states is −10.74 eV, and the next band begins 5.30 eV above that."]}, "run_times": {"this_property": ["Our DFT code, r²SCAN single point with density of states, 2 runs (38 atoms, 5×5×5 k-mesh, 11×11×11 k-mesh for the density of states): 2.9 to 3.2 min each on 16 vCPUs (AMD EPYC).", "Of these, the runs added for the analysis of the shells (methods run: r²SCAN) used 51 vCPU-minutes.", "Of these, the runs added for the analysis of the band edges (methods run: r²SCAN) used 46 vCPU-minutes.", "A calculation may also rest on runs that weren't added for it."]}}